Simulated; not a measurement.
{"formula": "InGaTiF6", "space_group": "C2", "property": "orbital make-up of the electronic states", "method": {"name": "r²SCAN+U (U = 1.4 eV on Ti), with Löwdin's projections of the states", "program": "our DFT code", "known_error": "In our tests on eleven compounds of Cr to Ni, VASP's U, which acts on other orbitals than our DFT code's, gave the d states 1 to 9 points more of the valence edge, in one made the lowest empty state another band's, and moved the d states' centre up by up to 0.4 eV and the anion's p down by up to 0.6 in the five where those were compared, while another choice of orbitals often changes a share by 10 to 60% of itself."}, "notes": ["Our DFT code projects the states on free atoms' orbitals, made orthogonal by Löwdin's method, and our own script averages over energy, so counts and shares are approximate.", "A shell's centre is the mean energy of the middle 80% of its filled states, over all its element's atoms, and its marks are the means around their 10% and 90% points. Its count includes its share of the bonds, so a formally empty shell has one too.", "What a shell has below the lowest energy that is counted, as in the 2s bands of N, O and F, is left out, so its count can be short.", "Energies are from the valence-band top, and states are counted down to −12 eV, or −17 for In 5s and Ga 4s. A shell may have gaps between its marks, so its centre is a mean and needn't be a level. Weight in a distant band can pull a mark far out, and the centre too.", "The U lowers the filled states of the shell that it acts on and raises the empty ones, so these figures depend on its size.", "The shares of the highest filled and the lowest empty state are means over any states that are degenerate with them. Those within 0.3 eV can differ, since a flatter band nearby can outweigh that state.", "The rest of the states lies in shells that aren't named, such as most elements' outer s, or in no orbital, as between the atoms. Most metals' empty p shells aren't projected on, so their neighbours' counts and shares take in part of that weight.", "These states are calculated without spin–orbit coupling, which would split In 5p.", "The remaining notes are on the crystal's structure and ground state.", "In our tests on five chlorides and bromides, the gap in r²SCAN with a U was up to 1.5 eV too narrow. We have tested no fluoride, whose gap may be several eV too narrow."], "caution": "The crystal's structure or ground state is in some doubt; see the notes after the results.", "structure": {"cell": {"a": 4.931, "b": 14.258, "c": 4.927, "beta": 97.97}, "sites": [["In", "2a", 0, 0, 0], ["Ga", "2b", 0, 0.6685, 0.5], ["Ti", "2a", 0, 0.286, 0], ["F", "4c", 0.1837, 0.3815, 0.8355], ["F", "4c", 0.18, 0.1943, 0.8232], ["F", "4c", 0.2106, 0.782, 0.7038]], "relaxed_in": "r²SCAN+U (U = 1.4 eV on Ti)", "starting_structure": "a calculated one from the Alexandria database"}, "values": {"filled_shells": {"In 5s": {"electrons_per_atom": 1.8, "centre_eV": -1.75, "lower_mark_eV": -5.7, "upper_mark_eV": -0.4}, "In 5p": {"electrons_per_atom": 0.4, "centre_eV": -3.49, "lower_mark_eV": -6.1, "upper_mark_eV": -0.7}, "Ga 4s": {"electrons_per_atom": 1.7, "centre_eV": -1.73, "lower_mark_eV": -7.0, "upper_mark_eV": -0.2}, "Ga 4p": {"electrons_per_atom": 0.6, "centre_eV": -3.38, "lower_mark_eV": -6.3, "upper_mark_eV": -0.4}, "Ti 3d": {"electrons_per_atom": 1.7, "centre_eV": -5.78, "lower_mark_eV": -6.7, "upper_mark_eV": -3.8}, "F 2p": {"electrons_per_atom": 5.5, "centre_eV": -4.73, "lower_mark_eV": -6.2, "upper_mark_eV": -3.6}}, "shares_within_0.3_eV_of_the_valence_band_top_percent": {"Ga 4s": 48, "In 5s": 25, "F 2p": 16, "Ga 4p": 4, "Ti 3d": 3, "In 5p": 1, "the rest": 3}, "shares_within_0.3_eV_of_the_conduction_band_bottom_percent": {"Ti 3d": 82, "F 2p": 13, "In 5p": 2, "Ga 4p": 1, "the rest": 2}, "shares_of_the_highest_filled_state_percent": {"Ga 4s": 49, "In 5s": 26, "F 2p": 17, "Ga 4p": 3, "Ti 3d": 3, "the rest": 2}, "shares_of_the_lowest_empty_state_percent": {"Ti 3d": 81, "F 2p": 9, "Ga 4p": 5, "In 5p": 3, "the rest": 2}}, "ground_state": {"method": "r²SCAN+U", "program": "our DFT code", "energy_above_hull_meV_per_atom": 150, "magnetic_order": "none"}, "notes_on_the_results": {"notes": ["The remaining notes are on the crystal's structure and ground state.", "The crystal's relaxation moved far from the starting structure."]}, "run_times": {"this_property": ["Our DFT code, r²SCAN+U single point with density of states (9 atoms, 180 k-points, 12×12×12 k-mesh for the density of states): 44 s on 16 vCPUs (AMD EPYC)."]}}